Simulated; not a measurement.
{"formula": "HfNb3Ga2C2", "space_group": "P3m1", "property": "relaxed structure and formation energy", "method": {"name": "r²SCAN", "program": "dft", "known_error": "On alloys and other crystals with few anions or none in our tests, it missed measured formation enthalpies by 0.05 eV per atom and volumes by 1.5% on average. Its competing phases and elements may have used any of our builds. Put on one zero, their energies agreed within 0.13 meV per atom in nine of ten, but about one magnetic run in fifty ended in another state."}, "notes": ["A learned potential took the relaxation's first steps, and DFT finished it. No distortion of lower symmetry was looked for, except any that an order of spins or orbitals brings, so the crystal may be unstable against one.", "The values with spin–orbit coupling rest on a further run, with no atom moved. All the others leave it out.", "The hull is built from a list of measured and predicted phases of these elements, in the same method. Most of those were relaxed by a learned potential and then loosely by DFT, which in a few left the potential's cell as it was.", "In our tests the cohesive energies of 22 transition metals missed by 0.4 eV per atom on average, and a compound carries its elements' errors in proportion.", "The states at the Fermi level are averaged over about 0.1 eV.", "A label such as Nb1 counts that element's sites, in the structure's order.", "Our list of phases has no other structure of this formula, so none was compared."], "structure": {"cell": {"a": 3.164, "c": 13.674}, "sites": [["Hf", "1a", 0, 0, 0], ["Nb", "1a", 0, 0, 0.323], ["Nb", "1b", "1/3", "2/3", 0.5002], ["Nb", "1b", "1/3", "2/3", 0.8159], ["Ga", "1a", 0, 0, 0.6577], ["Ga", "1b", "1/3", "2/3", 0.1655], ["C", "1c", "2/3", "1/3", 0.4113], ["C", "1c", "2/3", "1/3", 0.9062]], "relaxed_in": "r²SCAN", "before_relaxation": {"source": "a calculated one, made by putting other elements into a structure from the Materials Project or the Crystallography Open Database and relaxing it with the learned potential PET-OMat", "space_group": "P3m1", "cell": {"a": 3.198, "c": 13.668}, "sites": [["Hf", "1a", 0, 0, 0], ["Nb", "1a", 0, 0, 0.3253], ["Nb", "1b", "1/3", "2/3", 0.5014], ["Nb", "1b", "1/3", "2/3", 0.8181], ["Ga", "1a", 0, 0, 0.6598], ["Ga", "1b", "1/3", "2/3", 0.1665], ["C", "1c", "2/3", "1/3", 0.4133], ["C", "1c", "2/3", "1/3", 0.9072]]}}, "values": {"formation_energy_eV_per_atom": -0.67, "energy_above_hull_meV_per_atom": 11, "cohesive_energy_eV_per_atom": 6.49, "band_gap_eV": 0.0, "states_at_fermi_level_per_eV_per_atom": 0.35, "unenhanced_sommerfeld_coefficient_mJ_per_K2_per_mol_of_atoms": 0.84, "density_g_per_cm3": 8.69, "volume_Å3_per_atom": 14.82, "magnetic_order": "none", "formation_energy_with_spin_orbit_eV_per_atom": -0.672, "band_gap_with_spin_orbit_eV": 0.0, "states_at_fermi_level_with_spin_orbit_per_eV_per_atom": 0.35, "dimensions_of_bonding": 3, "is_polar": true, "nearest_neighbours_Å": {"Nb–C": 2.19, "Hf–C": 2.23, "Nb–Ga": 2.82}, "neighbours": {"Hf": "3 C at 2.23 Å, 3 Ga at 2.91 Å, 3 Nb at 3.11 Å and 6 Hf at 3.16 Å", "Nb1 and Nb2": "3 C at 2.19 Å, 3 Ga at 2.82 Å and 9 Nb at 3.04 to 3.16 Å", "Nb3": "3 C at 2.21 Å, 3 Ga at 2.83 Å, 3 Hf at 3.11 Å and 6 Nb at 3.16 Å", "Ga1": "6 Nb (3 at 2.82 and 3 at 2.83 Å) and 6 Ga at 3.16 Å [anticuboctahedron]", "Ga2": "3 Nb at 2.82 Å, 3 Hf at 2.91 Å and 6 Ga at 3.16 Å [anticuboctahedron]", "C1": "6 Nb at 2.19 Å [CNb₆ octahedron]", "C2": "3 Nb at 2.21 Å and 3 Hf at 2.23 Å [CNb₃Hf₃ octahedron]"}, "lowest_mixture_of_other_formulas": [{"formula": "HfNb3GaC3", "space_group": "P3m1", "share_of_atoms": 0.428, "formation_energy_eV_per_atom": -0.771, "structure_is_from": "our own calculations"}, {"formula": "Nb10Ga6C", "space_group": "P-31m", "share_of_atoms": 0.307, "formation_energy_eV_per_atom": -0.494, "structure_is_by_analogy": true}, {"formula": "HfC", "space_group": "Fm-3m", "share_of_atoms": 0.143, "formation_energy_eV_per_atom": -1.086, "structure_is_from": "the Materials Project"}, {"formula": "Nb5Ga13", "space_group": "Cmmm", "share_of_atoms": 0.122, "formation_energy_eV_per_atom": -0.363, "structure_is_from": "the Materials Project"}], "energy_above_that_mixture_meV_per_atom": 11}, "notes_on_the_results": {"notes": ["Through its 3 C, Hf shares edges with 3 Nb, and corners with 6 Hf (Hf–C–Hf 90°) and 3 Nb. Through their 3 C, Nb1 and Nb2 each share edges with 3 Nb, and corners with 9 Nb (Nb–C–Nb 92 to 180°). Through its 3 C, Nb3 shares edges with 3 Hf, and corners with 3 Hf and 6 Nb (Nb–C–Nb 92°). That count leaves out Ga.", "The formation energy is relative to hcp Hf, bcc Nb, α-Ga and graphite.", "No lower state came from starting with parallel or opposed spins."]}, "run_times": {"relaxation_and_ground_state": ["r²SCAN single point, 8 runs: from 7 s (8 atoms, 288 k-points, light settings) to 26 s (8 atoms, 972 k-points) on 4 vCPUs (AMD EPYC), summing to 1.8 min.", "r²SCAN single point, 2 runs (16 atoms, 144 k-points, spin-polarised, light settings): 12 to 19 s each on 16 vCPUs (AMD EPYC).", "r²SCAN relaxation (8 atoms, 432 k-points, 5 steps): 10 s on 16 vCPUs (AMD EPYC).", "r²SCAN single point with band energies (8 atoms, 441 k-points, bands at 192 k-points): 10 s on 16 vCPUs (AMD EPYC).", "r²SCAN single point with density of states (8 atoms, 225 k-points, 1,800-point k-mesh for the density of states): 22 s on 4 vCPUs (AMD EPYC).", "r²SCAN+SOC single point with density of states (8 atoms, 225 k-points, 1,800-point k-mesh for the density of states): 24 s on 16 vCPUs (AMD EPYC).", "Together these used 29 vCPU-minutes."]}}